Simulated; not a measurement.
{"formula": "C2H8Cl3MnN", "space_group": "P2_1/c", "property": "magnetic ground state among collinear orders", "method": {"name": "r²SCAN+rVV10", "program": "dft", "known_error": "On insulators without a U in our tests, it told rightly whether a magnet has a net moment or is an antiferromagnet in 124 of 135, missed measured ordered moments by 0.4 μB on average, and gave an order to 9 of 22 that really have none. Its competing phases and elements may have used one too. Put on one zero, their energies agreed within 0.13 meV per atom in nine of ten, but about one magnetic run in fifty ended in another state."}, "notes": ["The moments are spins alone, and a site's is that within a sphere whose radius is about 0.4 of its atom's shortest bond.", "Without a U, the gap in r²SCAN+rVV10 of a compound with moments on an open d shell can be several times too narrow."], "caution": "Some of these results are doubtful; see the notes after them.", "structure": {"cell": {"a": 8.592, "b": 13.032, "c": 6.342, "beta": 99.45}, "sites": [["N", "4e", 0.2304, 0.0552, 0.179], ["H", "4e", 0.1172, 0.0409, 0.4466], ["H", "4e", 0.1286, 0.0733, 0.0764], ["H", "4e", 0.191, 0.1656, 0.4051], ["H", "4e", 0.2454, 0.523, 0.6721], ["H", "4e", 0.3244, 0.0646, 0.5048], ["H", "4e", 0.3499, 0.1894, 0.1142], ["H", "4e", 0.3669, 0.0843, 0.9387], ["H", "4e", 0.4737, 0.0839, 0.2057], ["Mn", "4e", 0.1968, 0.745, 0.0215], ["C", "4e", 0.2146, 0.0837, 0.4009], ["C", "4e", 0.365, 0.1068, 0.1033], ["Cl", "4e", -0.0052, 0.6684, 0.7193], ["Cl", "4e", 0.1919, 0.6025, 0.2802], ["Cl", "4e", 0.3939, 0.6669, 0.8144]], "relaxed_in": "r²SCAN+rVV10", "starting_structure": "a calculated one from the Materials Project"}, "values": {"magnetic_order": "antiferromagnetic", "kind_of_order_is_decided_in_this_method": true, "net_moment_μB_per_formula_unit": 0.0, "site_moments_μB": {"Mn": [4.4, -4.4]}, "list_of_orders": [{"order": "spins opposed in all of the Mn–Mn pairs at 3.20 Å, all at 7.18 Å and none at 8.24 Å", "energy_meV_per_magnetic_atom": -27}, {"order": "the ground state's order (spins opposed in all of the Mn–Mn pairs at 3.20 Å, all at 7.18 Å and all at 8.24 Å)", "energy_meV_per_magnetic_atom": -27}, {"order": "spins opposed in all of the Mn–Mn pairs at 3.20 Å, none at 7.18 Å and all at 8.24 Å", "energy_meV_per_magnetic_atom": -27}, {"order": "spins opposed in all of the Mn–Mn pairs at 3.20 Å, none at 7.18 Å and none at 8.24 Å", "energy_meV_per_magnetic_atom": -27}, {"order": "parallel spins", "energy_meV_per_magnetic_atom": 0}]}, "ground_state": {"method": "r²SCAN+rVV10", "program": "dft", "energy_above_hull_meV_per_atom": 57}, "notes_on_the_results": {"notes": ["By their coarse meshes of k-points, the list's energies can be several meV off.", "Spins are opposed in all of the Mn–Mn pairs at 3.17 Å. The spins form alternating (011) layers, 2.9 Å apart.", "This is the lowest state found from 17 collinear starts. The list's distances and energies, per Mn, are from rougher runs with fewer k-points, on the structure relaxed from parallel spins. With the two compared states relaxed and with the full k-points, this state lies 29 meV per Mn below parallel spins. The list leaves out further states, from −14.3 up."]}}